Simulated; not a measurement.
{"formula": "GdFeO3", "space_group": "Pnma", "property": "the electronic and static permittivities, Born charges and optical vibrations at Γ", "method": {"name": "the dielectric response, starting from the crystal as relaxed in PBE0", "program": "our DFT code", "run_in": "PBE0", "as_run": ["Our DFT code calculated the response to a field and the vibrations at Γ by perturbation theory in PBE0, for the relaxed crystal, in its magnetic order and averaged over that order's domains. The force constants come from a coarser k-mesh than usual, on which soft polar vibrations come out too soft."], "by_quantity": ["birefringence: PBE0, of the electrons alone, at long wavelengths; in size", "refractive index: PBE0, of the electrons alone, at long wavelengths"], "in_general": "Perturbation theory gives the electronic permittivity and, except in most magnets, the Born charges. Where it can't take the ground state's functional, another stands in. Harmonic vibrations give the ions' part. Against measurements, r²SCAN's electronic permittivity was typically 5% off (HSE06's 2%), at worst 31% high or 66% low, and the top frequency 3%. Across 120 crystals, r²SCAN's static permittivity was typically 4% off below 20, and 21% above. Our DFT code gives the electrons' response and force constants. A repeat uses VASP. Our own scripts take slopes where runs give only forces or Berry phases, impose symmetry and sum rules, find the modes, and apply Gonze and Lee's formulas."}, "caution": "Some of these results are doubtful; see the notes after them.", "values": {"electronic_permittivity": 5.07, "static_permittivity": 27.3, "refractive_index": 2.251, "birefringence": 0.041, "lowest_optical_vibration_at_Γ_in_cm⁻¹": 83, "highest_vibration_at_Γ_without_the_longitudinal_shift_in_cm⁻¹": 667, "highest_vibration_at_Γ_with_the_longitudinal_shift_in_cm⁻¹": 667}, "structure": {"cell": {"a": 5.609, "b": 7.665, "c": 5.343}, "sites": [["Gd", "4c", 0.0636, 0.25, 0.4833], ["Fe", "4a", 0, 0, 0], ["O", "4c", 0.4655, 0.25, 0.6034], ["O", "8d", 0.1993, 0.5539, 0.6979]], "relaxed_in": "PBE0", "starting_structure": "a measured one from the Crystallography Open Database"}, "notes_on_the_results": {"notes": ["Our DFT code calculated the response to a field and the vibrations at Γ by perturbation theory in PBE0, for the relaxed crystal, in its magnetic order and averaged over that order's domains. The force constants come from a coarser k-mesh than usual, on which soft polar vibrations come out too soft.", "Electronic permittivity ε∞, with the ions held: 5.15 along a, 4.97 along b and 5.09 along c, with a mean of 5.07. Well below the gap and above the vibrations, the mean gives a refractive index of 2.251, and the birefringence is 0.041.", "Born charges in e, as means over directions: Gd +3.94, Fe +4.04, O1 −2.67 (principal values −3.27, −2.77 and −1.97), O2 −2.65 (principal values −3.37, −2.39 and −2.20).", "Static permittivity, with the ions free and the cell held: 25.8 along a, 27.5 along b and 28.6 along c, with a mean of 27.3. Of the 22.2 that the ions add to the mean, 3.61 comes from the vibration at 243 cm⁻¹ (kinetic energy 64% Fe and 33% O), 2.91 from that at 234 cm⁻¹ (53% O and 45% Fe) and 2.55 from that at 156 cm⁻¹ (37% O, 34% Gd and 30% Fe). The lowest vibration that adds 0.1 or more is at 110 cm⁻¹ (80% Gd and 18% Fe), and adds 0.15. The polar vibrations' mean frequency, weighted by what each adds and taken over inverse squares, is 223 cm⁻¹.", "Optical vibrations at Γ, without the longitudinal shift, run from 83 to 667 cm⁻¹, and number 57. The lowest one's kinetic energy is 85% Gd, and the highest one's 100% O. With the field that a long polar wave brings, the polar vibrations reach 644 cm⁻¹ at most, so the highest frequency is still the 667 of one that isn't polar."]}, "run_times": {"this_calculation": ["Our DFT code, PBE0 DFPT Γ-point phonons with their ground state (20 atoms, 3×3×3 k-mesh, spin-polarised): 49 min on 32 vCPUs (AMD EPYC).", "Our DFT code, PBE0 single point (20 atoms, 24 k-points, spin-polarised): 3.6 min on 16 vCPUs (AMD EPYC).", "Our DFT code, PBE0 DFPT permittivity and Born charges with their ground state (20 atoms, 24 k-points, spin-polarised): 16 min on 32 vCPUs (Intel Xeon).", "Together these used 36 vCPU-hours."]}}